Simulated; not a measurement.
{"formula": "S4I2O15", "space_group": "P1", "property": "phonon spectrum", "method": {"name": "harmonic phonons by finite displacements in r²SCAN+rVV10", "program": "The DFT code for the forces and phonopy 4.13 for the interpolation, with our own scripts for the force constants and sums", "known_error": "In our tests of r²SCAN on insulators without moments, the highest optical frequency at Γ, without any longitudinal shift, was typically 1.3% from the measured one (91 crystals) and the entropy at 298 K 1.2% (62), with nine in ten within about 6 and 4%, but one soft polar mode was 30% too low."}, "notes": ["The force constants are from frozen waves at 8 distinct wavevectors, on a superlattice that is at least 10 Å across.", "The LO–TO splitting is from Born charges and ε∞ found by perturbation theory with r²SCAN.", "The optical frequencies at Γ are without the shift of the longitudinal modes.", "The sums over the modes are given whether or not the crystal survives to each temperature, and leave out anharmonicity and thermal expansion.", "An instability between the calculated wavevectors could be missed, as could a weak one to a uniform strain.", "The Debye temperature is that of a Debye spectrum with the same mean frequency, and can lie far from the usual one, which rests on the sound waves.", "A negative frequency is an imaginary one.", "Wavevectors q are in the reciprocal axes of the conventional cell.", "The values leave out spin–orbit coupling.", "The remaining notes are on the crystal's structure and ground state.", "The gap in r²SCAN+rVV10 is typically 20 to 30% too narrow, by our tests."], "caution": "Some of these results are doubtful; see the notes after them.", "values": {"has_imaginary_modes": false, "highest_frequency_cm-1": 1448, "optical_frequencies_at_gamma_cm-1": [50, 60, 67, 82, 86, 90, 100, 105, 119, 126, 138, 146, 154, 157, 164, 181, 184, 196, 216, 236, 252, 270, 282, 311, 324, 326, 362, 389, 406, 440, 495, 507, 511, 532, 540, 552, 556, 568, 572, 583, 602, 631, 639, 649, 692, 713, 727, 754, 820, 877, 933, 965, 1130, 1154, 1192, 1215, 1345, 1347, 1414, 1433], "highest_longitudinal_frequency_at_gamma_cm-1": 1448, "frequencies_at_zone_boundary_cm-1": {"q = (0, 1/2, 0)": [26, 36, 44, 58, 69, 71, 79, 88, 100, 106, 107, 124, 127, 148, 154, 156, 162, 169, 186, 187, 200, 225, 239, 248, 269, 307, 311, 320, 327, 357, 389, 408, 444, 498, 512, 529, 534, 537, 549, 566, 569, 572, 584, 602, 633, 641, 655, 699, 713, 735, 819, 832, 877, 937, 955, 1142, 1178, 1201, 1219, 1342, 1347, 1413, 1434], "q = (0, 0, 1/2)": [29, 32, 38, 42, 51, 65, 76, 80, 90, 99, 103, 119, 131, 139, 150, 154, 160, 168, 178, 187, 211, 222, 252, 272, 274, 285, 315, 325, 327, 363, 392, 406, 441, 502, 507, 514, 535, 540, 554, 557, 568, 581, 583, 601, 632, 645, 647, 707, 714, 734, 760, 854, 894, 930, 983, 1132, 1170, 1194, 1214, 1346, 1352, 1420, 1437], "q = (1/2, 0, 1/2)": [32, 40, 53, 60, 68, 73, 78, 88, 95, 104, 106, 119, 131, 145, 147, 149, 160, 172, 184, 187, 203, 216, 236, 250, 264, 283, 311, 315, 331, 355, 387, 408, 440, 495, 509, 516, 535, 542, 549, 561, 566, 573, 586, 604, 630, 641, 652, 697, 704, 736, 749, 823, 888, 935, 965, 1136, 1151, 1191, 1217, 1348, 1363, 1411, 1446], "q = (1/2, 0, 0)": [34, 53, 55, 62, 64, 74, 80, 87, 92, 101, 108, 122, 129, 145, 148, 149, 162, 169, 184, 185, 208, 220, 248, 254, 267, 286, 310, 315, 332, 351, 390, 408, 441, 499, 506, 519, 533, 540, 551, 560, 566, 574, 587, 602, 630, 640, 654, 695, 718, 733, 746, 826, 895, 928, 963, 1136, 1151, 1190, 1217, 1349, 1363, 1410, 1447], "q = (1/2, 1/2, 1/2)": [35, 51, 55, 61, 72, 78, 84, 88, 90, 101, 109, 118, 134, 146, 154, 157, 166, 170, 187, 188, 199, 228, 238, 247, 268, 306, 311, 321, 327, 362, 391, 406, 442, 497, 513, 518, 533, 538, 550, 558, 569, 574, 588, 604, 633, 641, 654, 699, 718, 734, 763, 824, 884, 932, 958, 1138, 1172, 1205, 1210, 1343, 1359, 1412, 1442], "q = (0, 1/2, 1/2)": [37, 42, 50, 57, 62, 64, 71, 83, 102, 109, 113, 120, 131, 148, 154, 157, 165, 168, 178, 190, 207, 226, 251, 260, 264, 307, 314, 318, 323, 359, 391, 408, 443, 500, 510, 532, 536, 537, 548, 564, 568, 574, 585, 601, 632, 647, 653, 702, 715, 756, 775, 847, 890, 932, 956, 1140, 1190, 1200, 1212, 1343, 1347, 1414, 1434], "q = (1/2, 1/2, 0)": [43, 51, 62, 64, 67, 71, 82, 88, 93, 103, 106, 125, 132, 146, 151, 159, 163, 171, 179, 192, 210, 227, 245, 258, 266, 306, 312, 320, 325, 361, 393, 406, 442, 499, 508, 522, 532, 537, 549, 558, 568, 574, 588, 603, 634, 640, 656, 703, 718, 742, 750, 828, 894, 928, 956, 1138, 1169, 1205, 1211, 1345, 1360, 1411, 1442]}, "dispersion_cm-1": {"(ζ, 0, 0)": {"ζ = 0": [0, 0, 0, 50, 60, 67, 82, 86, 91, 100, 105, 119, 127, 139, 151, 154, 159, 164, 182, 184, 208, 224, 250, 253, 270, 284, 312, 324, 326, 362, 389, 406, 441, 502, 508, 514, 533, 540, 552, 556, 569, 575, 584, 603, 632, 640, 652, 696, 718, 730, 762, 824, 892, 934, 966, 1133, 1157, 1192, 1215, 1347, 1357, 1414, 1444], "ζ = 1/4*": [13, 29, 41, 57, 62, 69, 81, 90, 94, 97, 107, 122, 126, 142, 149, 153, 161, 167, 181, 184, 207, 221, 248, 254, 269, 285, 311, 319, 330, 357, 390, 407, 441, 500, 506, 517, 533, 540, 550, 558, 568, 574, 586, 602, 631, 641, 653, 696, 716, 730, 756, 825, 894, 931, 965, 1135, 1154, 1191, 1216, 1349, 1360, 1412, 1446], "ζ = 1/2": [34, 53, 55, 62, 64, 74, 80, 87, 92, 101, 108, 122, 129, 145, 148, 149, 162, 169, 184, 185, 208, 220, 248, 254, 267, 286, 310, 315, 332, 351, 390, 408, 441, 499, 506, 519, 533, 540, 551, 560, 566, 574, 587, 602, 630, 640, 654, 695, 718, 733, 746, 826, 895, 928, 963, 1136, 1151, 1190, 1217, 1349, 1363, 1410, 1447]}, "(0, ζ, 0)": {"ζ = 0": [0, 0, 0, 51, 61, 67, 82, 86, 90, 100, 105, 119, 130, 141, 149, 154, 158, 167, 182, 185, 196, 216, 236, 253, 270, 296, 321, 325, 331, 363, 389, 406, 440, 499, 511, 521, 532, 540, 552, 560, 568, 572, 583, 603, 631, 639, 649, 695, 713, 735, 816, 830, 877, 933, 975, 1134, 1162, 1208, 1218, 1347, 1350, 1414, 1435], "ζ = 1/4*": [-13, 28, 43, 52, 64, 74, 83, 88, 95, 100, 110, 117, 124, 145, 149, 157, 162, 168, 181, 188, 198, 220, 236, 250, 269, 305, 316, 320, 330, 360, 389, 407, 442, 499, 512, 524, 532, 539, 550, 562, 569, 572, 584, 602, 633, 639, 652, 697, 713, 735, 818, 831, 877, 934, 966, 1138, 1169, 1205, 1219, 1344, 1348, 1414, 1435], "ζ = 1/2": [26, 36, 44, 58, 69, 71, 79, 88, 100, 106, 107, 124, 127, 148, 154, 156, 162, 169, 186, 187, 200, 225, 239, 248, 269, 307, 311, 320, 327, 357, 389, 408, 444, 498, 512, 529, 534, 537, 549, 566, 569, 572, 584, 602, 633, 641, 655, 699, 713, 735, 819, 832, 877, 937, 955, 1142, 1178, 1201, 1219, 1342, 1347, 1413, 1434]}, "(0, 0, ζ)": {"ζ = 0": [0, 0, 0, 50, 60, 67, 82, 87, 90, 100, 105, 119, 126, 138, 150, 154, 160, 164, 182, 185, 209, 224, 252, 268, 278, 290, 315, 324, 327, 362, 389, 406, 443, 504, 507, 512, 533, 540, 553, 556, 568, 581, 583, 604, 634, 640, 649, 706, 714, 736, 761, 848, 892, 933, 983, 1131, 1170, 1194, 1215, 1346, 1352, 1420, 1437], "ζ = 1/4*": [16, 18, 32, 47, 56, 66, 75, 84, 94, 98, 103, 120, 128, 138, 150, 154, 161, 165, 180, 186, 210, 223, 252, 269, 277, 287, 315, 325, 327, 363, 390, 406, 442, 503, 507, 513, 534, 540, 554, 557, 568, 581, 583, 603, 633, 643, 649, 706, 714, 735, 760, 851, 893, 932, 983, 1132, 1170, 1194, 1215, 1346, 1352, 1420, 1437], "ζ = 1/2": [29, 32, 38, 42, 51, 65, 76, 80, 90, 99, 103, 119, 131, 139, 150, 154, 160, 168, 178, 187, 211, 222, 252, 272, 274, 285, 315, 325, 327, 363, 392, 406, 441, 502, 507, 514, 535, 540, 554, 557, 568, 581, 583, 601, 632, 645, 647, 707, 714, 734, 760, 854, 894, 930, 983, 1132, 1170, 1194, 1214, 1346, 1352, 1420, 1437]}}, "density_of_states": {"bin_width_cm-1": 100, "percent_of_modes": [14, 17, 9, 9, 5, 15, 7, 5, 3, 3, 0, 4, 2, 3, 3]}, "mean_frequency_cm-1": 492, "mean_frequency_by_element_cm-1": {"S": 648, "I": 136, "O": 498}, "debye_temperature_of_the_mean_frequency_K": 944, "widest_gap_cm-1": 131, "branch_groups": [{"branches": 29, "range_cm-1": [0, 333], "kinetic_energy_percent": {"O": 67, "I": 20, "S": 13}}, {"branches": 1, "range_cm-1": [351, 363], "kinetic_energy_percent": {"O": 80, "S": 17}}, {"branches": 1, "range_cm-1": [387, 393], "kinetic_energy_percent": {"O": 98}}, {"branches": 1, "range_cm-1": [406, 408], "kinetic_energy_percent": {"O": 99}}, {"branches": 1, "range_cm-1": [440, 444], "kinetic_energy_percent": {"O": 96}}, {"branches": 5, "range_cm-1": [494, 542], "kinetic_energy_percent": {"O": 82, "S": 17}}, {"branches": 5, "range_cm-1": [548, 588], "kinetic_energy_percent": {"O": 75, "S": 24}}, {"branches": 1, "range_cm-1": [601, 605], "kinetic_energy_percent": {"O": 82, "S": 16}}, {"branches": 3, "range_cm-1": [629, 656], "kinetic_energy_percent": {"O": 75, "S": 23}}, {"branches": 2, "range_cm-1": [692, 721], "kinetic_energy_percent": {"O": 77, "S": 23}}, {"branches": 3, "range_cm-1": [727, 854], "kinetic_energy_percent": {"O": 72, "S": 27}}, {"branches": 1, "range_cm-1": [876, 909], "kinetic_energy_percent": {"O": 72, "S": 27}}, {"branches": 1, "range_cm-1": [927, 938], "kinetic_energy_percent": {"O": 79, "S": 21}}, {"branches": 1, "range_cm-1": [955, 999], "kinetic_energy_percent": {"O": 74, "S": 26}}, {"branches": 1, "range_cm-1": [1130, 1142], "kinetic_energy_percent": {"O": 72, "S": 28}}, {"branches": 3, "range_cm-1": [1151, 1219], "kinetic_energy_percent": {"O": 72, "S": 28}}, {"branches": 2, "range_cm-1": [1342, 1371], "kinetic_energy_percent": {"O": 55, "S": 45}}, {"branches": 1, "range_cm-1": [1410, 1421], "kinetic_energy_percent": {"O": 54, "S": 46}}, {"branches": 1, "range_cm-1": [1433, 1448], "kinetic_energy_percent": {"O": 53, "S": 47}}], "zero_point_energy_meV_per_atom": 91.5, "vibrational_free_energy_meV_per_atom": {"50 K": 91, "100 K": 89, "200 K": 78, "298 K": 61, "600 K": -23, "1000 K": -185}, "vibrational_entropy_J_per_K_mol_atoms": {"50 K": 2.6, "100 K": 6.7, "200 K": 13.8, "298 K": 19.6, "600 K": 32.9, "1000 K": 44.4}, "isochoric_heat_capacity_J_per_K_mol_atoms": {"50 K": 4.1, "100 K": 7.8, "200 K": 12.9, "298 K": 16.3, "600 K": 21.4, "1000 K": 23.4}, "isochoric_specific_heat_at_298_K_J_per_g_K": 0.551, "mean_on_site_force_constant_N_per_m": {"S": 1184, "I": 243, "O": 359}, "rms_displacement_along_one_axis_at_298_K_Å": null, "rms_displacement_along_one_axis_at_0_K_Å": null, "rms_displacement_by_axis_at_298_K_Å": null}, "structure": {"cell": {"a": 5.309, "b": 6.693, "c": 8.983, "alpha": 96.04, "beta": 94.38, "gamma": 109.51}, "sites": [["S", "1a", 0, 0, 0], ["S", "1a", 0.162, 0.5359, 0.6264], ["S", "1a", 0.5729, 0.0429, 0.402], ["S", "1a", 0.815, 0.558, 0.046], ["I", "1a", 0.2999, 0.0287, 0.7165], ["I", "1a", 0.4944, 0.5532, 0.3293], ["O", "1a", 0.0551, 0.0684, 0.1579], ["O", "1a", 0.0734, 0.5507, 0.0235], ["O", "1a", 0.1487, 0.5391, 0.4578], ["O", "1a", 0.2467, 0.9646, 0.9402], ["O", "1a", 0.2985, 0.3954, 0.6731], ["O", "1a", 0.3236, 0.0275, 0.4791], ["O", "1a", 0.3864, 0.7648, 0.696], ["O", "1a", 0.4686, 0.8293, 0.2814], ["O", "1a", 0.5711, 0.3879, -0.0082], ["O", "1a", 0.6168, 0.2099, 0.3071], ["O", "1a", 0.7731, 0.7573, 0.9732], ["O", "1a", 0.7922, 0.0402, 0.5029], ["O", "1a", 0.8282, 0.6293, 0.2189], ["O", "1a", 0.8826, 0.1057, 0.9005], ["O", "1a", 0.9072, 0.5212, 0.674]], "relaxed_in": "r²SCAN+rVV10", "starting_structure": "a calculated one from the Materials Project"}, "ground_state": {"method": "r²SCAN+rVV10", "program": "dft", "energy_above_hull_meV_per_atom": 0, "magnetic_order": "none"}, "notes_on_the_results": {"notes": ["No mode is imaginary at the wavevectors that were calculated. Between them the interpolation dips to 21i cm⁻¹ in a few modes, which is probably its own error. Calculated directly at q = (1/5, −1/5, 0), where it gave 20i, the lowest mode is 22 cm⁻¹. The interpolation dips at q = (1/8, 1/8, −1/8) too, where there is no direct result.", "The zone's boundary is listed only where a wave doubles the cell. The softest mode there has 47% of its kinetic energy on O, 38% on I and 15% on S. O moves furthest.", "The displacements are unsettled and may be far off, and the sums at 50 to 200 K are less sure than the rest, since they rest on the longest waves, which the interpolation makes too soft.", "The dispersion's lines are in the reciprocal axes of the conventional cell, and run from Γ up to the wave that doubles the primitive cell. A point with * is interpolated, which is least sure for the lowest branches, and can make a real mode imaginary. At ζ = 0 the longitudinal modes have their shift for that direction. Here the interpolation may well make the lowest modes too soft."]}, "run_times": {"this_property": ["r²SCAN+rVV10 single point, 632 runs: from 5 s (21 atoms, 64 k-points) to 2.6 min (105 atoms, 12 k-points) on 16 vCPUs, summing to 5.3 h.", "r²SCAN DFPT permittivity and Born charges with their ground state (21 atoms, 60 k-points, further k-points of its own for the field's response): 47 s on 16 vCPUs (Intel Xeon).", "phonopy, phonon spectrum and thermal properties from given force constants (21 atoms): 35 s on 4 vCPUs (Intel Xeon).", "phonopy, phonon density of states from given force constants (21 atoms): 12 s on 4 vCPUs (Intel Xeon).", "phonopy, phonon dispersion from given force constants (21 atoms): 2 s on 4 vCPUs (Intel Xeon).", "Together these used 84 vCPU-hours."]}}